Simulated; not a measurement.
{"formula": "Cs2VI2Cl4", "space_group": "Immm", "property": "effective masses", "method": {"name": "r²SCAN+U+rVV10 without spin–orbit coupling or phonons, as the bare bands' conductivity masses, averaged over each edge's carriers at 300 K", "program": "The DFT code and BoltzTraP2 26.3.1", "known_error": "We have no test on magnets, whose masses depend strongly on the functional and the U."}, "notes": ["A carrier's mass is the harmonic mean over directions.", "The distance to the next band is the least at one k-point, among the states within 0.1 eV of the edge.", "A density-of-states mass is that of one band with both spins which would hold as many carriers.", "The moments are held in their order, which a real crystal may have lost at 300 K. Another order, even of nearly the same energy, can halve or double a heavy mass.", "These masses can depend strongly on the U, and with the same U two codes differed by a quarter in one of our tests. Real carriers in such a crystal may hop as small polarons, which are left out.", "Coordinates of k are in the reciprocal axes of the conventional cell.", "The remaining notes are on the crystal's structure and ground state.", "The ground state's two gaps alone don't show whether spin–orbit coupling has inverted the bands.", "In our tests on five chlorides and bromides, the gap in r²SCAN with a U was up to 1.5 eV too narrow.", "With spin–orbit coupling a gap in r²SCAN+U+rVV10 is usually too narrow, unless the bands are inverted, so it needn't be nearer the real one than the gap without.", "r²SCAN+U+rVV10 can choose the wrong magnetic order, or give one to a crystal that really has none.", "A U can give moments to a compound with one d electron that really has none, as it does the metal SrVO₃, and VO₂, whose ions really pair.", "With a U, an order of the d orbitals can distort a crystal far more than it really does."], "caution": "Some of these results are doubtful; see the notes after them.", "values": {"electron_mass_mₑ": 2.8, "electron_masses_by_direction_mₑ": {"along c": 2.0, "along b": 3.3, "along a": 3.9}, "electron_density_of_states_mass_mₑ": 1.5, "effective_density_of_conduction_states_at_300_K_per_cm3": 4.5e+19, "conduction_bottom_at": "zone-boundary point k = (0, 0, 1)", "distance_to_the_next_conduction_band_of_its_spin_eV": 0.19, "distance_to_the_conduction_bottom_of_the_other_spin_eV": 0.93, "hole_mass_mₑ": 1.6, "hole_masses_by_direction_mₑ": {"along c": 0.98, "along a": 2.2, "along b": 2.3}, "hole_density_of_states_mass_mₑ": 2.2, "effective_density_of_valence_states_at_300_K_per_cm3": 8.1e+19, "valence_top_at": "Γ", "distance_to_the_next_valence_band_of_its_spin_eV": 0.0, "distance_to_the_valence_top_of_the_other_spin_eV": 0.0}, "structure": {"cell": {"a": 7.756, "b": 7.764, "c": 9.811}, "sites": [["Cs", "4i", 0, 0, 0.2502], ["V", "2b", 0, 0.5, 0.5], ["I", "4j", 0.5, 0, 0.2813], ["Cl", "8n", 0.2881, 0.209, 0]], "relaxed_in": "r²SCAN+U+rVV10 (U = 1 eV on V)", "starting_structure": "a calculated one from the Alexandria database"}, "ground_state": {"method": "r²SCAN+U+rVV10", "program": "dft", "energy_above_hull_meV_per_atom": 95, "magnetic_order": "ferromagnetic", "kind_of_order_is_decided_in_this_method": false}, "notes_on_the_results": {"notes": ["Spin–orbit coupling, which is left out, takes much of r²SCAN+U+rVV10's gap, so the real masses may be far from these, and even several times lighter.", "The gap of these bands, 0.48 eV, is well under HSE06's, 1.34, but HSE06 can overstate the gaps of such compounds, so either may be the nearer.", "The real crystal may be a metal, without these band edges.", "The remaining notes are on the crystal's structure and ground state.", "The crystal's structure is within 0.1 Å of space group I4/mmm.", "The crystal's relaxation began in space group I4/mmm with 9 atoms in the primitive cell, and didn't keep that symmetry.", "The magnetic order is undecided, since the lowest states are too close to rank with confidence. The spins lie 7.4 Å or more apart and hardly couple, so they would be paramagnetic at all but the lowest temperatures.", "The gap depends on the order: in r²SCAN+U+rVV10 and on the same k-points, another state, with opposed spins and no net moment, has a gap that is 0.08 eV wider."]}, "run_times": {"this_property": ["r²SCAN+U+rVV10 single point with band energies, 6 runs (9 atoms, 128 k-points, spin-polarised): from 13 s (bands at 38 k-points) to 56 s (bands at 320 k-points) on 16 vCPUs (Intel Xeon), summing to 3.2 min.", "BoltzTraP2, band interpolation and Boltzmann transport (9 atoms, 12 bands, 514 irreducible k-points): 19 s on 4 vCPUs (AMD EPYC).", "Together these used 52 vCPU-minutes."]}}